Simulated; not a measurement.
{"formula": "TiWAs2", "space_group": "Imm2", "property": "relaxed structure and formation energy", "method": {"name": "r²SCAN", "program": "our DFT code", "known_error": "On compounds other than oxides and halides in our tests, it missed measured formation enthalpies by 0.06 eV per atom and volumes by 1.6% on average. Its competing phases and elements may have used any of our builds. Put on one zero, their energies agreed within 0.13 meV per atom in nine of ten, but about one magnetic run in fifty ended in another state."}, "notes": ["A learned potential took the relaxation's first steps, and DFT finished it. No distortion of lower symmetry was looked for, except any that an order of spins or orbitals brings, so the crystal may be unstable against one.", "The values with spin–orbit coupling rest on a further run, with no atom moved. All the others leave it out. In our tests on six compounds, our DFT code and VASP differed by 0.01 eV per atom on average in the coupling's effect on the formation energy.", "The hull is built from a list of measured and predicted phases of these elements, in the same method. Most of those were relaxed by a learned potential and then loosely by DFT, which in a few left the potential's cell as it was.", "In our tests the cohesive energies of 22 transition metals missed by 0.4 eV per atom on average, and a compound carries its elements' errors in proportion.", "The states at the Fermi level are averaged over about 0.1 eV.", "A label such as As1 counts that element's sites, in the structure's order.", "The formation energy is relative to ω-Ti (lower in r²SCAN than its usual form), bcc W and black As (not its usual form)."], "caution": "Some of these results are doubtful; see the notes after them.", "values": {"formation_energy_eV_per_atom": -0.514, "energy_above_hull_meV_per_atom": 57, "cohesive_energy_eV_per_atom": 5.11, "band_gap_eV": 0.0, "states_at_fermi_level_per_eV_per_atom": 0.09, "unenhanced_sommerfeld_coefficient_mJ_per_K2_per_mol_of_atoms": 0.22, "density_g_per_cm3": 9.67, "volume_Å3_per_atom": 16.39, "magnetic_order": "none", "formation_energy_with_spin_orbit_eV_per_atom": -0.501, "band_gap_with_spin_orbit_eV": 0.0, "states_at_fermi_level_with_spin_orbit_per_eV_per_atom": 0.1, "dimensions_of_bonding": 3, "is_polar": true, "nearest_neighbours_Å": {"W–As": 2.54, "Ti–As": 2.55}, "neighbours": {"Ti": "6 As (4 at 2.55 and 2 at 2.58 Å), 4 W (2 at 3.29 and 2 at 3.39 Å) and 4 Ti (2 at 3.34 and 2 at 3.40 Å) [TiAs₆ trigonal prism]", "W": "6 As (2 at 2.54 and 4 at 2.59 Å), 4 Ti (2 at 3.29 and 2 at 3.39 Å) and 4 W (2 at 3.34 and 2 at 3.40 Å) [WAs₆ trigonal prism]", "As1": "2 W at 2.54 Å and 4 Ti at 2.55 Å", "As2": "2 Ti at 2.58 Å and 4 W at 2.59 Å"}, "lowest_mixture_of_other_formulas": [{"formula": "TiAs", "space_group": "P6_3/mmc", "share_of_atoms": 0.5, "formation_energy_eV_per_atom": -1.06, "structure_is_from": "the Materials Project"}, {"formula": "W2As3", "space_group": "C2/m", "share_of_atoms": 0.417, "formation_energy_eV_per_atom": -0.098, "structure_is_from": "the Materials Project"}, {"formula": "W", "share_of_atoms": 0.083}], "energy_above_that_mixture_meV_per_atom": 57}, "structure": {"cell": {"a": 3.343, "b": 3.404, "c": 11.523}, "sites": [["Ti", "2a", 0, 0, 0], ["W", "2b", 0, 0.5, 0.2443], ["As", "2a", 0, 0, 0.5789], ["As", "2b", 0, 0.5, 0.832]], "relaxed_in": "r²SCAN", "before_relaxation": {"source": "a guess, made by putting other elements into another crystal's structure, and relaxing or resizing it with learned potentials", "space_group": "Imm2", "cell": {"a": 3.337, "b": 3.405, "c": 11.537}, "sites": [["Ti", "2a", 0, 0, 0], ["W", "2b", 0, 0.5, 0.2443], ["As", "2a", 0, 0, 0.5784], ["As", "2b", 0, 0.5, 0.8297]]}}, "notes_on_the_results": {"notes": ["Through its 6 As, Ti shares faces with 2 Ti, edges with 2 Ti and 4 W, and corners with 4 Ti (Ti–As–Ti 138°) and 8 W. Through its 6 As, W shares faces with 2 W, edges with 4 Ti and 2 W, and corners with 8 Ti and 4 W (W–As–W 134°).", "Learned potentials relaxed some other structures of this formula and put them higher, and DFT didn't calculate them, so one may still be lower. The nearest is in space group P-3m1, and is estimated to lie about 55 meV per atom higher.", "The relaxed crystal is itself among the listed phases, one built by analogy with a form of TiWP₂.", "No lower state came from starting with parallel spins.", "It has no gap, as the valence and conduction bands overlap, by at least 0.24 eV.", "With spin–orbit coupling it has no gap, as the valence and conduction bands overlap by at least 0.14 eV. Without it there is none, as they overlap by at least 0.24 eV. The two overlaps come from different k-points, so a change in them needn't all be the coupling's."]}, "run_times": {"relaxation_and_ground_state": ["The learned potential PET-MAD, first guess at the structure, which DFT may not use (4 atoms): 9 s on 4 vCPUs (AMD EPYC).", "Our DFT code, r²SCAN single point, 4 runs (4 atoms): from 12 s (480 k-points, light settings) to 21 s (480 k-points, spin-polarised, light settings) on 4 vCPUs (Intel Xeon), summing to 58 s.", "Our DFT code, r²SCAN relaxation (4 atoms, 576 k-points, 6 steps): 33 s on 4 vCPUs (Intel Xeon).", "Our DFT code, r²SCAN relaxation (4 atoms, 3,200 k-points, 5 steps): 16 s on 16 vCPUs (AMD EPYC).", "Our DFT code, r²SCAN single point with band energies, 3 runs (4 atoms, 720 k-points): from 18 s (bands at 57 k-points) to 54 s (bands at 512 k-points) on 4 vCPUs (Intel Xeon), summing to 92 s.", "Our DFT code, r²SCAN single point with band energies (4 atoms, 720 k-points, bands at 1,764 k-points): 11 s on 16 vCPUs (AMD EPYC).", "Our DFT code, r²SCAN single point with density of states (4 atoms, 3,087 k-points): 15 s on 16 vCPUs (Intel Xeon).", "Our DFT code, r²SCAN+SOC single point with density of states (4 atoms, 3,087 k-points): 34 s on 16 vCPUs (AMD EPYC).", "Our DFT code, r²SCAN+SOC single point with band energies (4 atoms, 3,087 k-points, bands at 11 k-points): 33 s on 16 vCPUs (AMD EPYC).", "Together these used 42 vCPU-minutes."]}}